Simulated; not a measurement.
{"material": "amorphous Ta₀.₈Si₀.₂O₂.₄ on Si", "family": "amorphous insulators on silicon, germanium and other cubic channels", "design": {"channel": "Si", "host": "Ta", "guest": "Si", "share": 0.2, "nitrogen": 0}, "what": "one cell of amorphous Ta₀.₈Si₀.₂O₂.₄", "formula": "Ta24O72Si6", "method": "Quenched from the melt with the learned potential PET-MAD, which also gave the vibrations, and relaxed with its cell in r²SCAN (our DFT code). The gap with vibrations is from one snapshot, so its difference from the gap at rest is noisy. A gap is at Γ. It passes over one filled level for every 20 anions, and up to as many empty ones that are spread over fewer than ten atoms. The optical permittivity is from r²SCAN in VASP.", "check_against_measurements": {"summary": "This method failed its check, against internal photoemission from one group on 12 channels and photoemission from seven groups on silicon. Between channels, a change in the insulator's conduction edge over the channel's valence edge was 0.68 eV off (root mean square), where 0.5 was allowed and predicting no change gives 0.70. A change of insulator was 0.69 eV off for electrons, against 0.64, and 0.87 for holes, against 0.92. Without silica, both were about twice as far off as predicting no change. Against internal photoemission, the conduction edges of insulators other than silica lay 0.5 eV too low on silicon, on average, and 0.5 eV too high on germanium. Barriers for holes were 0.7 eV too high on average, and Al₂O₃'s and HfO₂'s on silicon 0.9 to 2.3 eV too high. Nine of the alloy channels weren't compared, SiGe among them. The channel's gap, which the barrier for electrons subtracts, is unchecked, as are the density, the permittivity and the bonds.", "properties": {}}, "caveats": ["By our own rule, a cell is partly crystallised if its cations' strongest Bragg peak is over half a perfect crystal's. Glassy ones have 0.15 to 0.4 of it, and some lie between.", "The hybrid's gaps of these glasses can miss those of real films by about 2 eV either way. Silica's is 9.9 eV against a measured 8.9 (Afanas'ev and Stesmans, 2000)."], "quench_ps": 13.8, "partly_crystallised": false, "density_g_cm3": 6.112, "optical_permittivity_zz": 3.621, "gap_ev": {"r2scan": 4.076, "hse06": 5.176, "dielectric_dependent_pbe0": 6.199, "dielectric_dependent_pbe0_with_vibrations": 5.858}, "cations": {"Si": {"anions_around": 4.0, "median_bond_angstrom": 1.622}, "Ta": {"anions_around": 5.458, "median_bond_angstrom": 1.949}}, "largest_force_left_ev_angstrom": 0.028, "structure_from_learned_potential": {"lattice_angstrom": [[11.532, 0.0, 0.0], [0.0, 11.532, 0.0], [0.0, 0.0, 11.532]], "sites_fractional": [["O", 0.5256, 0.3915, 0.1857], ["O", 0.1482, 0.4767, 0.094], ["O", 0.6008, 0.8425, 0.7869], ["O", 0.5976, 0.0235, 0.0451], ["Ta", 0.4572, 0.2388, 0.7924], ["O", 0.6909, 0.2501, 0.3462], ["O", 0.6481, 0.8465, 0.5608], ["O", 0.7872, 0.0428, 0.4724], ["O", 0.7626, 0.6582, 0.0348], ["Ta", 0.461, 0.4461, 0.3423], ["Si", 0.9231, 0.6262, 0.5883], ["Ta", 0.9204, 0.0614, 0.3855], ["O", 0.388, 0.7563, 0.8655], ["O", 0.7924, 0.6759, 0.5921], ["Si", 0.3204, 0.7924, 0.9869], ["O", 0.9672, 0.616, 0.9043], ["O", 0.5502, 0.0467, 0.4674], ["Ta", 0.6147, 0.3342, 0.0649], ["O", 0.4578, 0.4124, 0.7583], ["O", 0.3026, 0.4516, 0.2861], ["O", 0.6711, 0.4515, 0.9684], ["O", 0.0419, 0.7861, 0.2646], ["O", 0.0809, 0.3449, 0.8686], ["O", 0.4573, 0.1094, 0.2143], ["Ta", 0.6722, 0.9172, 0.4164], ["O", 0.4975, 0.2522, 0.9837], ["Ta", 0.0846, 0.7388, 0.8239], ["Ta", 0.9719, 0.3551, 0.5061], ["O", 0.3753, 0.919, 0.0237], ["O", 0.7643, 0.4142, 0.1982], ["O", 0.7635, 0.8712, 0.1238], ["O", 0.5539, 0.6511, 0.6837], ["O", 0.5541, 0.8389, 0.3321], ["O", 0.6225, 0.2449, 0.7842], ["Ta", 0.7497, 0.0377, 0.1193], ["Si", 0.2395, 0.7891, 0.579], ["O", 0.943, 0.5704, 0.2235], ["Si", 0.7066, 0.7426, 0.1309], ["Ta", 0.5566, 0.1514, 0.3453], ["Ta", 0.1582, 0.8578, 0.3577], ["O", 0.4622, 0.6127, 0.303], ["O", 0.9916, 0.35, 0.2046], ["Ta", 0.0774, 0.486, 0.9475], ["O", 0.7564, 0.6624, 0.8079], ["O", 0.8188, 0.8502, 0.3692], ["Ta", 0.9018, 0.7095, 0.3111], ["Ta", 0.4418, 0.0686, 0.0203], ["Ta", 0.8022, 0.5543, 0.9164], ["Ta", 0.9122, 0.017, 0.8366], ["O", 0.8826, 0.0645, 0.2274], ["O", 0.186, 0.8044, 0.7081], ["O", 0.2967, 0.1304, 0.0811], ["O", 0.8352, 0.1545, 0.7815], ["O", 0.7485, 0.6815, 0.2506], ["O", 0.3499, 0.7123, 0.0969], ["O", 0.3608, 0.7228, 0.6015], ["O", 0.2895, 0.2659, 0.8093], ["O", 0.0558, 0.0989, 0.8187], ["O", 0.8326, 0.4178, 0.8114], ["O", 0.9857, 0.2029, 0.422], ["O", 0.9473, 0.4901, 0.6014], ["O", 0.1826, 0.9967, 0.2546], ["Ta", 0.3488, 0.0579, 0.5691], ["Si", 0.7314, 0.3855, 0.3377], ["O", 0.2217, 0.1125, 0.6476], ["Ta", 0.5291, 0.4943, 0.6413], ["O", 0.6639, 0.034, 0.273], ["O", 0.4644, 0.2835, 0.3805], ["O", 0.4389, 0.4789, 0.5081], ["O", 0.1865, 0.7924, 0.9502], ["O", 0.2574, 0.916, 0.5128], ["O", 0.038, 0.9564, 0.4276], ["O", 0.0895, 0.4286, 0.403], ["O", 0.3329, 0.1036, 0.4099], ["O", 0.5691, 0.751, 0.1172], ["O", 0.8522, 0.0341, 0.9834], ["O", 0.9974, 0.6929, 0.6851], ["O", 0.1612, 0.7355, 0.4751], ["O", 0.0839, 0.3009, 0.6274], ["O", 0.8463, 0.2766, 0.5877], ["Ta", 0.7299, 0.7896, 0.6985], ["Ta", 0.7685, 0.2979, 0.7265], ["O", 0.4406, 0.1813, 0.6413], ["O", 0.7124, 0.2086, 0.0974], ["O", 0.9923, 0.8679, 0.8619], ["O", 0.9495, 0.653, 0.4507], ["Ta", 0.4568, 0.7904, 0.7254], ["O", 0.6277, 0.4668, 0.3786], ["Ta", 0.4458, 0.75, 0.2321], ["Ta", 0.1466, 0.4037, 0.2537], ["O", 0.4324, 0.0858, 0.8601], ["Si", 0.9002, 0.4476, 0.168], ["O", 0.6653, 0.4144, 0.6348], ["O", 0.8257, 0.9155, 0.7284], ["O", 0.191, 0.2491, 0.2604], ["O", 0.9117, 0.4564, 0.0268], ["Ta", 0.283, 0.1182, 0.246], ["O", 0.4168, 0.9382, 0.6668], ["O", 0.852, 0.4097, 0.4008], ["O", 0.1692, 0.5823, 0.8579], ["Ta", 0.1419, 0.2264, 0.7568], ["O", 0.3092, 0.8188, 0.2986]]}, "structure_after_r2scan": {"lattice_angstrom": [[11.665, -0.078, -0.115], [-0.078, 11.413, -0.045], [-0.115, -0.045, 11.558]], "sites_fractional": [["O", 0.5269, 0.3908, 0.1851], ["O", 0.1459, 0.4719, 0.0988], ["O", 0.6004, 0.8516, 0.7759], ["O", 0.596, 0.0279, 0.0435], ["Ta", 0.4577, 0.2394, 0.7932], ["O", 0.6928, 0.2532, 0.3453], ["O", 0.6633, 0.8394, 0.549], ["O", 0.7923, 0.0456, 0.471], ["O", 0.7683, 0.6537, 0.0465], ["Ta", 0.4625, 0.4438, 0.3408], ["Si", 0.9164, 0.6255, 0.5926], ["Ta", 0.921, 0.0544, 0.3798], ["O", 0.3907, 0.7608, 0.8692], ["O", 0.7827, 0.6564, 0.6031], ["Si", 0.3204, 0.7951, 0.9874], ["O", 0.9668, 0.6179, 0.9079], ["O", 0.5637, 0.0445, 0.4638], ["Ta", 0.6181, 0.3391, 0.0661], ["O", 0.461, 0.4134, 0.7572], ["O", 0.3036, 0.4404, 0.2868], ["O", 0.6722, 0.4541, 0.9674], ["O", 0.0456, 0.7824, 0.2666], ["O", 0.0823, 0.3443, 0.8701], ["O", 0.458, 0.1013, 0.2162], ["Ta", 0.6784, 0.9194, 0.4108], ["O", 0.5014, 0.2566, 0.9799], ["Ta", 0.0817, 0.7395, 0.8268], ["Ta", 0.9715, 0.3535, 0.505], ["O", 0.3751, 0.9221, 0.0297], ["O", 0.7633, 0.4166, 0.1975], ["O", 0.7569, 0.8719, 0.1198], ["O", 0.5553, 0.6561, 0.684], ["O", 0.558, 0.8413, 0.3249], ["O", 0.6209, 0.2413, 0.7768], ["Ta", 0.7502, 0.04, 0.1148], ["Si", 0.2357, 0.7803, 0.5805], ["O", 0.9379, 0.5733, 0.227], ["Si", 0.7041, 0.7405, 0.1343], ["Ta", 0.5625, 0.1497, 0.3432], ["Ta", 0.1639, 0.8549, 0.3585], ["O", 0.4602, 0.6107, 0.3007], ["O", 0.9883, 0.3499, 0.2088], ["Ta", 0.0752, 0.4846, 0.9527], ["O", 0.7523, 0.6708, 0.8201], ["O", 0.8326, 0.8687, 0.3574], ["Ta", 0.9025, 0.7144, 0.3129], ["Ta", 0.4422, 0.0733, 0.0219], ["Ta", 0.8036, 0.5575, 0.9201], ["Ta", 0.9111, 0.0172, 0.8354], ["O", 0.8826, 0.0687, 0.222], ["O", 0.1823, 0.7967, 0.708], ["O", 0.3022, 0.142, 0.0827], ["O", 0.836, 0.1573, 0.7801], ["O", 0.7463, 0.69, 0.2595], ["O", 0.3472, 0.7113, 0.0951], ["O", 0.3575, 0.7176, 0.606], ["O", 0.2904, 0.2656, 0.8057], ["O", 0.0548, 0.0991, 0.818], ["O", 0.8291, 0.4223, 0.8103], ["O", 0.9803, 0.201, 0.4225], ["O", 0.9554, 0.4923, 0.5993], ["O", 0.1935, 0.9871, 0.2442], ["Ta", 0.3403, 0.0578, 0.5713], ["Si", 0.7323, 0.3901, 0.3376], ["O", 0.2152, 0.1117, 0.6456], ["Ta", 0.5296, 0.496, 0.6405], ["O", 0.6678, 0.0375, 0.2677], ["O", 0.4666, 0.279, 0.3762], ["O", 0.441, 0.476, 0.5055], ["O", 0.1883, 0.799, 0.9487], ["O", 0.2541, 0.909, 0.5159], ["O", 0.0493, 0.9616, 0.4192], ["O", 0.0916, 0.4251, 0.4052], ["O", 0.334, 0.0977, 0.4113], ["O", 0.5682, 0.7396, 0.116], ["O", 0.8491, 0.0345, 0.9797], ["O", 0.9861, 0.699, 0.6903], ["O", 0.1601, 0.7268, 0.4731], ["O", 0.0806, 0.2996, 0.6286], ["O", 0.8428, 0.2813, 0.5861], ["Ta", 0.7263, 0.7855, 0.6973], ["Ta", 0.7666, 0.2985, 0.7238], ["O", 0.4358, 0.1803, 0.6412], ["O", 0.7137, 0.2116, 0.0936], ["O", 0.9932, 0.8709, 0.865], ["O", 0.9385, 0.6669, 0.4584], ["Ta", 0.4538, 0.7926, 0.7274], ["O", 0.6284, 0.469, 0.3776], ["Ta", 0.4459, 0.7493, 0.2299], ["Ta", 0.146, 0.3957, 0.2577], ["O", 0.4302, 0.0853, 0.861], ["Si", 0.8995, 0.448, 0.1701], ["O", 0.6622, 0.4158, 0.6343], ["O", 0.8249, 0.9127, 0.7273], ["O", 0.1828, 0.238, 0.2652], ["O", 0.9123, 0.4558, 0.029], ["Ta", 0.2858, 0.1157, 0.2451], ["O", 0.4131, 0.9391, 0.667], ["O", 0.8534, 0.4148, 0.4003], ["O", 0.1645, 0.5845, 0.8649], ["Ta", 0.1409, 0.2269, 0.7573], ["O", 0.3134, 0.8124, 0.3039]]}, "run_times": ["r²SCAN and HSE06 on the channel's crystal in our DFT code (8 atoms): 26 s on 16 vCPUs (Intel Xeon).", "melt, quench and vibrations of the glass with PET-MAD, 6 runs (102 atoms): 1,055 to 2,287 s each on 4 vCPUs (AMD EPYC, Intel Xeon).", "r²SCAN relaxation of the glass in our DFT code, 6 runs (102 atoms): 179 to 364 s each on 16 vCPUs (AMD EPYC, Intel Xeon).", "levels of the glass in our DFT code, once with HSE06 and twice with dielectric-dependent PBE0, 6 runs (102 atoms): 189 to 661 s each on 16 vCPUs (AMD EPYC, Intel Xeon).", "melt and quench of the insulator on the channel with PET-MAD, 10 runs (223 atoms): 658 to 1,407 s each on 16 vCPUs (AMD EPYC, Intel Xeon).", "r²SCAN relaxation of the stack in our DFT code, 10 runs (223 atoms): 102 to 227 s each on 16 vCPUs (AMD EPYC)."]}